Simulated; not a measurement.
{"material": "amorphous Ge₁₄Te₃₆S₂₅Se₂₅", "nominal_atomic_percent": {"Ge": 14.0, "S": 25.0, "Se": 25.0, "Te": 36.0}, "how_its_cells_were_made": "A learned potential (a NEP) cooled 6 melts of about 100 atoms (starting temperature 1200 K) at 0.7 K/ps, under 0.3 GPa, and another, PET-MAD, annealed them. VASP, in r²SCAN+rVV10 without spin, then relaxed each glass's atoms and volume at 0 K. The melts were cooled under a load, which was chosen to bring six trial glasses near their measured densities. So fast a quench leaves more disorder than a real glass has, and the composition may really crystallise or unmix.", "cell": "Number 5 of 6. One cell's values scatter about the glass's.", "atoms_in_the_cell": {"Ge": 14, "S": 25, "Se": 25, "Te": 36}, "structure": {"method": "A learned potential's quench, last relaxed in r²SCAN+rVV10 by our DFT code.", "cubic_cell_side_angstrom": 14.706, "positions_angstrom": {"Ge": [[4.17, 14.58, 0.24], [4.54, 11.58, 1.53], [12.01, 13.08, 10.59], [7.27, 8.76, 11.44], [3.09, 14.31, 2.9], [4.59, 9.05, 13.85], [1.71, 7.31, 12.75], [14.54, 8.29, 0.66], [4.95, 6.12, 12.21], [4.97, 4.11, 2.77], [9.86, 10.57, 10.48], [5.17, 3.26, 14.12], [0.38, 6.6, 7.53], [1.66, 9.93, 7.61]], "S": [[3.08, 3.12, 2.08], [4.21, 12.49, 14.21], [2.07, 0.19, 0.96], [6.5, 3.75, 1.16], [1.09, 6.36, 5.4], [10.68, 13.43, 12.37], [10.6, 12.13, 9.11], [10.75, 8.5, 10.6], [2.27, 0.59, 4.7], [5.71, 11.59, 6.61], [4.07, 9.43, 1.28], [14.33, 7.04, 12.08], [2.81, 5.58, 11.83], [5.8, 7.31, 10.54], [14.25, 10.63, 7.36], [7.84, 10.01, 9.68], [3.03, 12.11, 3.12], [9.61, 9.67, 1.05], [1.64, 7.04, 0.27], [5.34, 6.97, 14.2], [12.24, 3.34, 11.95], [13.05, 7.32, 7.83], [5.72, 7.6, 3.99], [5.2, 0.12, 2.24], [5.9, 4.11, 12.17]], "Se": [[1.02, 14.6, 9.73], [9.99, 11.35, 12.74], [7.77, 9.66, 2.25], [6.14, 4.53, 8.21], [9.38, 8.0, 12.32], [6.41, 13.98, 10.14], [2.75, 0.44, 11.21], [2.68, 9.81, 5.48], [10.58, 10.06, 6.59], [2.94, 3.86, 14.68], [13.87, 11.73, 11.01], [5.66, 2.82, 4.66], [0.37, 10.5, 1.4], [5.28, 1.03, 13.26], [2.83, 9.34, 12.28], [13.31, 7.09, 2.4], [1.99, 7.87, 8.76], [13.4, 8.77, 13.31], [0.72, 4.37, 8.27], [8.31, 14.47, 7.01], [4.13, 6.3, 3.19], [9.63, 4.6, 9.5], [12.19, 0.45, 9.41], [6.38, 10.34, 12.99], [2.56, 11.72, 8.89]], "Te": [[9.58, 1.9, 3.48], [10.84, 5.35, 0.7], [8.78, 6.3, 2.32], [13.43, 9.65, 9.42], [7.87, 1.3, 9.06], [13.82, 12.89, 4.08], [8.25, 0.02, 0.12], [13.58, 2.04, 5.31], [7.42, 6.69, 7.43], [12.99, 3.57, 7.62], [0.08, 4.93, 2.53], [9.04, 4.34, 13.55], [9.75, 12.04, 5.2], [11.12, 6.14, 5.81], [9.82, 8.38, 4.74], [5.3, 7.96, 6.38], [12.88, 11.3, 0.37], [1.17, 13.41, 5.8], [14.13, 4.16, 14.65], [10.24, 14.27, 1.98], [14.39, 0.37, 13.12], [9.46, 1.7, 13.01], [0.75, 8.52, 4.35], [9.79, 3.01, 7.46], [6.91, 12.08, 2.48], [11.53, 9.89, 2.56], [4.99, 11.06, 8.87], [5.97, 13.96, 6.21], [13.97, 1.76, 10.73], [12.05, 3.2, 3.26], [4.39, 4.03, 6.53], [4.53, 0.71, 9.36], [11.97, 5.09, 10.33], [12.99, 1.66, 0.45], [11.71, 14.03, 5.49], [8.88, 4.79, 4.67]]}}, "density": {"method": "The volume that VASP's r²SCAN+rVV10 gave after the learned potential's quench.", "known_error": "It was about 4% under the measured density in 32 chalcogenide glasses and films.", "g_per_cm3": 4.38}, "thermal_conductivity": {"method": "Calculated by the harmonic theory of Allen and Feldman, in r²SCAN+rVV10 without spin, by our plane-wave PAW DFT code. That relaxed the cell's atoms again at its volume, to 0.003 eV/Å, and found its force constants by perturbation theory, at 300 eV and Γ. They were interpolated to 4×4×4 wavevectors. The long-ranged forces of the Born charges are left out in this cell, where the filled and empty levels at that k-point, which may be a defect's, lie within 0.5 eV, and the levels there are smeared by 0.05 eV. A mode's diffusivity sums its couplings to the others by the heat flux, and we gave that sum's delta function a Gaussian's standard deviation of 0.39 meV, which is four spacings of the lower half of the modes. The modes have Bose–Einstein statistics, and the structure is frozen at every temperature. Anharmonicity, the long free paths of sound waves, any electrons' heat and a film's interfaces are left out.", "known_error": "It usually reads low, and it failed its check on changes. For about 35 chalcogenide glasses and films at room temperature, it gave a median of about 0.75 of the measured value, and 0.6 to 1.15 for eight in ten. Most bulk selenides read about 0.7, as did Ge₂Sb₂Te₅, the best-measured film, while one laboratory's films and two Te-rich glasses mostly read high. It followed the changes among bulk Ge–Ga–Se glasses, but among like tellurides it did worse than assuming none. Other temperatures are unchecked, and many such glasses soften or crystallise below 600 K.", "at_300_k_w_per_m_k": 0.122, "along_x_y_and_z_at_300_k_w_per_m_k": [0.126, 0.148, 0.0931], "by_temperature_w_per_m_k": {"100 K": 0.113, "150 K": 0.118, "200 K": 0.121, "250 K": 0.122, "300 K": 0.122, "400 K": 0.123, "500 K": 0.123, "600 K": 0.124}}, "run_times": ["r²SCAN+rVV10 relaxation, perturbation theory and Allen–Feldman sums in our DFT code (100 atoms): 961 s on 16 vCPUs (AMD EPYC)."]}